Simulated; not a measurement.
{"formula": "YCuSnS3", "space_group": "P2_1/m", "property": "large polarons", "method": {"name": "r²SCAN, by Fröhlich's model and Feynman's solution of it, from the band masses, the Born charges and the vibrations at Γ", "program": "dft", "known_error": "In our tests on six simple semiconductors and halides, the electrons' coupling lay within 20% of the value that follows from measurements in five (listed by Devreese, arXiv:cond-mat/0004497) and was half of it in CuCl (whose measured phonon we took from memory), and holes, edges of d or f bands and compounds of Pb, Bi or Po weren't tested."}, "notes": ["Spin–orbit coupling is left out. Where an edge is made of the levels of Sn, other than s levels, it can change that carrier's mass severalfold, and the other values change with the mass.", "Masses are in electron masses, at the polar phonons' energy from each band edge, and α is the Fröhlich coupling. The model leaves out short-range forces, which can trap a carrier whatever its α.", "Here k is in the reciprocal vectors of the cell that is given.", "The remaining notes are on the crystal's structure and ground state.", "r²SCAN puts Cu's and Ag's filled d levels too high, so such a compound's gap is typically 0.6 to 1.1 eV too narrow, and can close."], "values": {"electron_frohlich_coupling": 1.65, "electron_polaron_binding_meV": 51, "electron_polaron_mass_m_e": 1.2, "hole_frohlich_coupling": 1.56, "hole_polaron_binding_meV": 48, "hole_polaron_mass_m_e": 1.2, "mean_longitudinal_polar_phonon_meV": 30}, "structure": {"cell": {"a": 4.006, "b": 10.279, "c": 6.708, "beta": 106.36}, "sites": [["Y", "2a", 0, 0, 0], ["Cu", "2e", 0.4539, 0.25, 0.9482], ["Sn", "2e", 0.5911, 0.25, 0.5095], ["S", "2e", 0.0671, 0.25, 0.153], ["S", "4f", 0.3735, 0.0692, 0.7312]], "relaxed_in": "r²SCAN", "starting_structure": "a calculated one from the Alexandria database"}, "ground_state": {"method": "r²SCAN", "program": "dft", "energy_above_hull_meV_per_atom": 27, "magnetic_order": "none"}, "notes_on_the_results": {"notes": ["ε∞ is 8.10 and ε₀ is 20.7, and 1/ε∞ − 1/ε₀, as a mean over directions, is 0.0746. The longitudinal polar modes that screen most lie between 15 and 39 meV.", "Electrons, at the zone-boundary point k = (0, 0, 0.5): the conductivity mass is 0.85, and α uses ⟨√m⟩² = 1.0. Summed over the polar modes, α is 1.65, and with a mean phonon of 30 meV the length √(ħ/2mω) is 11.1 Å. The polaron is bound by 51.1 meV, and its mass is 1.2. With the band's anisotropy, the coupling is taken to add to the polaron's mass as α = 1.98 would in a round band. By direction and band, the masses run from about 0.40 to 2.4 or more, so one mass stands for them only roughly. Another valley at the zone-boundary point k = (0.5, 0, 0), 0.09 eV further from the gap, is left out.", "Holes, at Γ: the conductivity mass is 0.84, and α uses ⟨√m⟩² = 0.91. Summed over the polar modes, α is 1.56, and with a mean phonon of 30 meV the length √(ħ/2mω) is 11.7 Å. The polaron is bound by 48.3 meV, and its mass is 1.2. By direction and band, the masses run from about 0.54 to 2.1 or more, so one mass stands for them only roughly."]}, "run_times": {"this_property": ["r²SCAN DFPT Γ-point phonons, permittivity and Born charges with their ground state (12 atoms, 56 k-points, further k-points of its own for the field's response): 58 s on 16 vCPUs (AMD EPYC).", "r²SCAN single point with band energies, 2 runs (12 atoms, 40 k-points, bands at 105 k-points): 11 s each on 16 vCPUs (AMD EPYC).", "r²SCAN single point with band energies, 3 runs (12 atoms, 40 k-points, bands at 15 k-points): 11 to 12 s each on 4 vCPUs (AMD EPYC), summing to 34 s.", "Together these used 24 vCPU-minutes."]}}